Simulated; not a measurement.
{"formula": "Sc3Co7Ni2", "space_group": "R-3m", "property": "electric field gradients and quadrupole couplings", "method": {"name": "r²SCAN", "program": "our DFT code", "known_error": "In our tests on 74 crystals, none a known magnet or with a U, 83 quadrupole couplings lay typically 10% from the measured ones, but small ones can be far off, and in four salts with nearly degenerate d orbitals Fe's Mössbauer splittings were mostly 1.6 to 3 times too large."}, "notes": ["The gradients are for atoms at rest. Vzz is the tensor's principal value of largest size. A coupling is the size of eQVzz/h, for the isotope's tabulated quadrupole moment Q (Stone, IAEA, INDC(NDS)-0833, 2021). A site's number counts its element's sites in the structure's order.", "The gradient at Ni is less sure than the known error says. In our repeats of gradients over 0.3 × 10²¹ V/m² that passed our other checks, our DFT code's and VASP's sizes differed by over a quarter at 17 of 48 sites of Ni and 12 of 44 of Ir, against 4% of all others.", "The gradients are those of the magnetic state, whose order, uneven filling of the orbitals or slight distortion can give a site a gradient or an asymmetry that the structure's symmetry forbids. Where it makes a site's atoms differ, the largest is given. An NQR line leaves out the hyperfine field of that order, which would split it.", "The remaining notes are on the crystal's structure and ground state.", "r²SCAN puts the magnetic metals Cr, Fe and Co too low in energy beside many of their compounds, so one that has been made can seem unstable, most of all where that element is among its competing phases.", "r²SCAN can give a metal moments that are too large, or that the real one lacks, and can choose the wrong order."], "caution": "Some of these results are doubtful; see the notes after them.", "structure": {"cell": {"a": 4.773, "c": 24.009}, "sites": [["Sc", "3a", 0, 0, 0], ["Sc", "6c", 0, 0, 0.1404], ["Co", "3b", 0, 0, 0.5], ["Co", "18h", 0.1664, 0.8336, 0.2503], ["Ni", "6c", 0, 0, 0.3332]], "relaxed_in": "r²SCAN", "starting_structure": "a calculated one from the Alexandria database"}, "values": {"sites": {"Sc1": {"Vzz_1e21_V_per_m2": 3.09, "asymmetry": 0.0, "Vzz_axis": "along c", "isotope": "45Sc", "quadrupole_coupling_size_MHz": 16.4, "highest_NQR_line_MHz": 3.52}, "Sc2": {"Vzz_1e21_V_per_m2": 0.65, "asymmetry": 0.0, "Vzz_axis": "along c", "isotope": "45Sc", "quadrupole_coupling_size_MHz": 3.48, "highest_NQR_line_MHz": 0.745}, "Co1": {"Vzz_1e21_V_per_m2": -4.86, "asymmetry": 0.0, "isotope": "59Co", "quadrupole_coupling_size_MHz": 49.4, "highest_NQR_line_MHz": 10.6}, "Co2": {"Vzz_1e21_V_per_m2": -3.61, "asymmetry": 0.52, "isotope": "59Co", "quadrupole_coupling_size_MHz": 36.7, "highest_NQR_line_MHz": 7.64}, "Ni": {"Vzz_1e21_V_per_m2": 0.24, "asymmetry": 0.0, "isotope": "61Ni", "quadrupole_coupling_size_MHz": 0.955, "highest_NQR_line_MHz": 0.477}}}, "ground_state": {"method": "r²SCAN", "program": "our DFT code", "energy_above_hull_meV_per_atom": 38, "magnetic_order": "ferromagnetic"}, "notes_on_the_results": {"notes": ["At Co1, Co2 and Ni, a coarser mesh of k-points may change the gradient by up to a quarter, or by 0.04 × 10²¹ V/m² where it is small."]}, "run_times": {"this_property": ["Our DFT code, r²SCAN single point with electric field gradients, 2 runs (12 atoms, spin-polarised): 48 s (578 k-points) and 67 s (1,323 k-points) on 16 vCPUs (AMD EPYC)."]}}